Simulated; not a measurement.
{"formula": "Ag2MoI4O14", "space_group": "C2/c", "property": "a calculation that gave no result", "of": "the paramagnet's gap, local moments and mass enhancement, from its d electrons' repulsion", "method": {"name": "DFT+DMFT, starting from the crystal as relaxed in r²SCAN", "program": "Quantum ESPRESSO 7.5", "settings": {"double_counting": "following", "bands": "pbesol", "kelvin": 600, "anion_u": true}, "in_general": "Dynamical mean-field theory solves open d shells' density–density repulsion by quantum Monte Carlo, without magnetic order, spin–orbit coupling or correlations between atoms. It starts from DFT, with a fixed U lowering anions' p levels. U is from linear response (±0.5 eV), and J 70% of the atom's. Gaps are mostly within 1 eV of measurement (Fe₂O₃'s is nearly doubled), γ within about threefold. Some Mott insulators stay metallic. This calculation starts from PBEsol's bands. In our tests its gaps on r²SCAN's and PBEsol's bands differed by up to about 0.8 eV, either way. On r²SCAN's its γ was lower in 9 of 10 metals, typically by 15%, and so further below measurement in 8. On r²SCAN's bands over a third of the high-spin oxides of Mn, Fe and Co didn't settle, and so got no values. On PBEsol's, the fluoride MnF₂'s gap is 2 to 4 eV too narrow. Quantum ESPRESSO gives the bands and U. TRIQS gives the orbitals and lattice sums, and w2dynamics the Monte Carlo, which TRIQS repeats. Our own scripts run the loop, fit the self-energy, and derive gaps, masses and γ."}, "notes": ["Its times may leave out other runs that it had begun."], "structure": {"cell": {"a": 12.571, "b": 5.702, "c": 17.516, "beta": 99.07}, "sites": [["Ag", "8f", 0.1747, -0.0014, 0.4615], ["Mo", "4e", 0, 0.9264, 0.25], ["I", "8f", 0.0435, 0.4134, 0.5886], ["I", "8f", 0.2125, 0.5048, 0.8265], ["O", "8f", 0.0128, 0.151, 0.8592], ["O", "8f", 0.0493, 0.3062, 0.9976], ["O", "8f", 0.1093, 0.1107, 0.2552], ["O", "8f", 0.1146, 0.3707, 0.7491], ["O", "8f", 0.1224, 0.3899, 0.3907], ["O", "8f", 0.1619, 0.2553, 0.5681], ["O", "8f", 0.2362, 0.2547, 0.1213]], "relaxed_in": "r²SCAN", "starting_structure": "a measured one from the Crystallography Open Database"}, "notes_on_the_results": {"notes": ["In PBEsol without spin, the d shells of Ag and Mo have under 0.25 states in the nearest 1.5 eV of the filled bands or of the empty ones. That is this method's cut-off, so it finds no open shell to correlate."]}, "run_times": {"this_calculation": ["Quantum ESPRESSO, PBEsol ground state with its orbital projections (42 atoms): 3.0 min on 16 vCPUs (AMD EPYC)."]}}